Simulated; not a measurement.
{"formula": "La3Cu2In3", "space_group": "C2/m", "property": "Bader charges", "method": {"name": "r²SCAN, with Bader's analysis of the density", "program": "our DFT code", "known_error": "In our tests on over 100 crystals, our DFT code's and VASP's mean charges of an element differed by 0.01 e in the median, and by about 0.3 e at most, in perchlorates, where our DFT code's match a calculation with all the electrons."}, "notes": ["Sites are numbered by element in the order of the structure's list, and are given only where an element's atoms differ by 0.05 e or more.", "A Bader charge is not an oxidation state: in a salt it's usually smaller, and in an alloy it also counts how the atoms share the space.", "Our own script averages the atoms' charges, and gives any maximum of the density on a bond between two like atoms of a non-metal or metalloid to those atoms.", "Electrons between the atoms, as in an electride, count as an atom's unless the density has a maximum there."], "values": {"mean_charges_e": {"La": 1.27, "Cu": -0.72, "In": -0.79}, "charges_of_unlike_sites_e": {"La1": 1.21, "La2": 1.3, "In1": -1.04, "In2": -0.67}, "mean_basin_volumes_Å3": {"La": 25.2, "Cu": 19.2, "In": 31.2}}, "structure": {"cell": {"a": 17.654, "b": 4.524, "c": 5.296, "beta": 101.27}, "sites": [["La", "2a", 0, 0, 0], ["La", "4i", 0.1565, 0, 0.5955], ["Cu", "4i", 0.2298, 0, 0.1301], ["In", "2d", 0, 0.5, 0.5], ["In", "4i", 0.3552, 0, 0.9022]], "relaxed_in": "r²SCAN", "starting_structure": "a calculated one from the Alexandria database"}, "ground_state": {"method": "r²SCAN", "program": "our DFT code", "energy_above_hull_meV_per_atom": 37, "magnetic_order": "none"}, "run_times": {"this_property": ["Our DFT code, r²SCAN single point with Bader charges (8 atoms, 480 k-points): 17 s on 16 vCPUs (AMD EPYC)."]}}